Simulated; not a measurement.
{"formula": "FeTa2Se6", "space_group": "C2/m", "property": "plasma frequency and Fermi velocity", "method": {"name": "r²SCAN+rVV10", "program": "The DFT code and BoltzTraP2 26.3.1", "known_error": "In our tests on 28 metals, its plasma frequencies missed the measured ones by 13% in the median and were mostly too high, most of all in the magnets Fe and FeSn, at 1.7 and 2.6 times the measured."}, "notes": ["BoltzTraP2 interpolated the bands from 2940 irreducible k-points. The sums over the Fermi surface are at 300 K, without spin–orbit coupling. The plasma frequency is Drude's, unscreened. All electrons are taken to have one mean free path λ, which isn't calculated. Correlations that make electrons heavier are left out.", "These are the figures of the magnetic order that is given, and can change much with that order.", "The remaining notes are on the crystal's structure and ground state.", "Without a U, r²SCAN+rVV10 can turn an insulating sulfide or selenide with moments into a metal, as r²SCAN did GaV₄S₈ in our tests, though most such metals had no gap in HSE06 either.", "r²SCAN+rVV10 can give a metal moments that are too large, or that the real one lacks, and can choose the wrong order."], "caution": "Some of these results are doubtful; see the notes after them.", "structure": {"cell": {"a": 12.786, "b": 3.401, "c": 10.416, "beta": 118.86}, "sites": [["Fe", "2a", 0, 0, 0], ["Ta", "4i", 0.3267, 0, 0.7159], ["Se", "4i", 0.0023, 0, 0.231], ["Se", "4i", 0.2121, 0, 0.1217], ["Se", "4i", 0.3367, 0, 0.4592]], "relaxed_in": "r²SCAN+rVV10", "starting_structure": "a calculated one from the Alexandria database"}, "values": {"plasma_frequency_eV": 1.49, "rms_fermi_velocity_1e5_m_per_s": 3.24, "resistivity_times_mean_free_path_1e-16_ohm_m2": 83.3, "lowest_plasma_frequency_eV": 0.26, "highest_plasma_frequency_eV": 2.47, "resistivity_times_mean_free_path_along_best_axis_1e-16_ohm_m2": 33.2, "resistivity_times_mean_free_path_along_worst_axis_1e-16_ohm_m2": null}, "ground_state": {"method": "r²SCAN+rVV10", "program": "dft", "energy_above_hull_meV_per_atom": 30, "magnetic_order": "antiferromagnetic", "kind_of_order_is_decided_in_this_method": false}, "notes_on_the_results": {"notes": ["The plasma frequency is 2.47 eV along b, 0.70 at 17° from the normal to the ab plane and 0.26 at 17° from a, with a root mean square of 1.49. On their own k-mesh, these sums have 0.18 states per eV and atom at the Fermi level.", "The resistivity times λ is 33.2 × 10⁻¹⁶ Ω m² along b, 203 at 15° from the normal to the ab plane and 1100 at 15° from a, with a harmonic mean of 83.3. A product of over 999 isn't given as a value, since it is only rough, and the k-mesh's noise can make it far too low.", "Its free electrons move almost only along one direction. Such a metal often opens a gap by a Peierls distortion, which needs a larger cell or less symmetry than the relaxation allows.", "In this method it has few carriers, whose number rests on a slight overlap of the bands, so these figures are only rough.", "The remaining notes are on the crystal's structure and ground state.", "The magnetic order is undecided, since the lowest states are too close to rank with confidence."]}, "run_times": {"this_property": ["r²SCAN+rVV10 single point with band energies, 15 runs (18 atoms, 240 k-points, spin-polarised): from 52 s (bands at 59 k-points) to 2.6 min (bands at 320 k-points) on 16 vCPUs (AMD EPYC), summing to 31 min.", "BoltzTraP2, band interpolation and Boltzmann transport, 5 runs (18 atoms, 14 bands): from 2 s (59 irreducible k-points) to 47 s (2,940 irreducible k-points) on 4 vCPUs (AMD EPYC), summing to 63 s.", "Together these used 8.4 vCPU-hours."]}}